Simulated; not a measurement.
{"formula": "Sr3Au2Zn9", "space_group": "Immm", "property": "Bader charges", "method": {"name": "r²SCAN, with Bader's analysis of the density", "program": "our DFT code", "known_error": "In our tests on over 100 crystals, our DFT code's and VASP's mean charges of an element differed by 0.01 e in the median, and by about 0.3 e at most, in perchlorates, where our DFT code's match a calculation with all the electrons."}, "notes": ["Sites are numbered by element in the order of the structure's list, and are given only where an element's atoms differ by 0.05 e or more.", "A Bader charge is not an oxidation state: in a salt it's usually smaller, and in an alloy it also counts how the atoms share the space.", "Our own script averages the atoms' charges, and gives any maximum of the density on a bond between two like atoms of a non-metal or metalloid to those atoms.", "Electrons between the atoms, as in an electride, count as an atom's unless the density has a maximum there.", "The values leave out spin–orbit coupling."], "values": {"mean_charges_e": {"Sr": 1.34, "Au": -1.03, "Zn": -0.22}, "charges_of_unlike_sites_e": {"Sr1": 1.38, "Sr2": 1.32, "Zn1": -0.1, "Zn2": -0.19, "Zn3": -0.27}, "mean_basin_volumes_Å3": {"Sr": 18.5, "Au": 26.1, "Zn": 19.2}}, "structure": {"cell": {"a": 4.466, "b": 9.333, "c": 13.444}, "sites": [["Sr", "2a", 0, 0, 0], ["Sr", "4i", 0, 0, 0.306], ["Au", "4h", 0, 0.2181, 0.5], ["Zn", "2d", 0.5, 0, 0.5], ["Zn", "8l", 0, 0.2862, 0.1253], ["Zn", "8l", 0, 0.3524, 0.3268]], "relaxed_in": "r²SCAN", "starting_structure": "a calculated one from the Alexandria database"}, "ground_state": {"method": "r²SCAN", "program": "our DFT code", "energy_above_hull_meV_per_atom": 78, "magnetic_order": "none"}, "run_times": {"this_property": ["Our DFT code, r²SCAN single point with Bader charges (14 atoms, 324 k-points): 19 s on 16 vCPUs (Intel Xeon)."]}}